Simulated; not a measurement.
{"material": "amorphous SiO₂/largely crystalline HfO₂ with an oxide layer of 75% V and 25% Ta", "family": "dipole layers between amorphous silica and largely crystalline hafnia", "design": {"dopant": "Ta", "codopant": "V", "share": 75}, "added_cations_1e14_per_cm2": {"Ta": 1.81, "V": 5.44}, "method": "Learned potentials made this structure. NEP89 quenched the two films, and PET-MAD relaxed them, and then, with every mass set to 25 u, melted the middle of the stack at 5000 K, held it at 3200 K for 4.5 ps, cooled it to 1400 K in 9 ps and then to 100 K, and relaxed it. r²SCAN at 500 eV (PAW, Γ point, dipole correction) then relaxed it for up to 12 steps, towards 0.12 eV/Å. Atoms tagged 0 stayed where the potentials put them, and those tagged 2 moved as one body. The undoped stacks' and crystalline oxides' values were calculated beforehand in the DFT code, with the same PAW files. A threshold shift is the vacuum step of a blank, which is the same stack with a layer of HfO₂, less this stack's.", "check_against_measurements": "This method missed its check: for six elements, differences between mean shifts were 0.32 V off, where 0.25 was allowed and predicting no change gives 0.44. That supports a large change's direction, and not its size. The other quantities are unchecked. No measured shift was compared for V.", "limits": "There is no silicon channel, gate metal or fixed charge, and the layer was put at the interface by hand. The potentials have no explicit long-range electrostatics. PET-MAD's energies favour large dipoles more than r²SCAN's do, so it probably exaggerates differences between layers. The slab's free faces can set its gap. The melt's height is fixed by an assumed volume for each oxide, which the added thickness mostly repeats.", "note": "This is one small glass. Its step scatters from glass to glass by 0.6 to 1.2 V, depending on the layer, so only the mean of many is a prediction. A state's shares are as the DFT code divides it among the atoms, and another division would give other shares.", "zero_of_the_shifts": "The blank only adds HfO₂ to HfO₂, which should shift nothing, yet its vacuum step lies 0.26 ± 0.05 V from that of the stack with no layer, for an unknown cause. So the zero of these shifts is unsure by about that much, and those from the blank were mostly more negative than the measured ones.", "threshold_shift_of_all_cells_V": {"mean": -0.383, "standard_error": 0.068, "cells": 124, "mean_from_the_stack_with_no_layer": -0.123}, "r2SCAN": {"vacuum_step_hafnia_less_silica_eV": -0.848, "slab_gap_eV": 1.826, "highest_filled_state_shares": {"Si": 0.0, "O": 0.95, "Hf": 0.04, "V": 0.0, "Ta": 0.0}, "lowest_empty_state_shares": {"Si": 0.0, "O": 0.26, "Hf": 0.04, "V": 0.7, "Ta": 0.0}, "threshold_shift_V": -0.57, "largest_force_left_eV_per_angstrom": 0.101, "dopants": {"Ta": {"effective_coordination_number": 4.38, "oxygen_bond_angstrom": 1.895, "share_of_its_oxygens_on_Si": 0.22, "share_of_its_oxygens_on_Hf": 0.67}, "V": {"effective_coordination_number": 3.99, "oxygen_bond_angstrom": 1.734, "share_of_its_oxygens_on_Si": 0.13, "share_of_its_oxygens_on_Hf": 0.7}}, "Si_O_Si_bridges": 45, "oxygens_on_one_Si": 6, "O_O_bonds": 0}, "structure_from_the_learned_potentials": {"cell_angstrom": [10.5, 10.5, 30.0], "elements": "Si O O Si Si Si Si O O Si Si O Si O O O O O O Si O O Si O O O O Si O Si O Si O O O O O O Si O O O Si O Si O Si Si O Si O Si Si O O Si O O O O O O O Si O Si O O O O O O O O O Hf Hf Hf O O O Hf O Hf O Hf O Hf Hf Hf O O O Hf O O Hf Hf O O Hf Hf O O O Hf O O Hf O O Hf O O O O O Hf Hf O O Hf O O Hf O O Hf Hf O O O O O O O O O O O Hf O O O O V O Ta O V O O O O O O Ta O O O V O V V O V O O O O O O", "tags": "0001100000110101011101100110010111110111010011111000110111100100101010101212122222122221221121121121212111221112112121221122122221112112112111221111111111111111111111111111", "positions_angstrom": [[0.76, 0.581, 5.954], [4.452, 4.374, 8.12], [8.65, 3.185, 6.843], [3.897, 3.366, 12.242], [10.156, 5.161, 10.287], [4.683, 7.5, 6.653], [5.706, 1.906, 6.046], [0.191, 9.733, 6.66], [2.17, 0.05, 5.301], [8.631, 1.666, 6.254], [6.303, 7.184, 10.637], [4.73, 7.072, 10.342], [9.533, 9.768, 7.803], [3.887, 6.707, 16.114], [4.379, 6.017, 6.04], [0.92, 4.409, 11.069], [1.183, 1.844, 6.879], [1.613, 0.421, 10.972], [9.375, 5.333, 11.748], [8.102, 1.008, 12.444], [5.341, 3.475, 5.782], [5.77, 10.19, 9.332], [6.734, 3.487, 13.657], [3.704, 10.429, 7.556], [3.813, 7.754, 8.009], [4.268, 10.018, 11.444], [0.066, 6.704, 9.907], [9.352, 4.511, 7.447], [2.787, 3.875, 6.143], [0.39, 5.186, 12.453], [4.206, 8.718, 5.663], [6.963, 6.51, 13.434], [10.207, 10.077, 9.256], [2.864, 3.971, 13.334], [7.241, 5.016, 13.965], [6.747, 0.695, 11.601], [7.197, 1.58, 5.503], [6.696, 6.247, 11.867], [3.253, 4.293, 9.257], [5.665, 7.306, 14.09], [8.646, 0.603, 7.496], [3.796, 3.938, 10.726], [1.56, 3.396, 7.09], [2.054, 3.38, 8.636], [3.384, 7.212, 9.47], [0.394, 4.475, 13.868], [0.908, 7.574, 11.022], [3.201, 0.726, 11.088], [2.284, 8.087, 10.293], [7.62, 7.162, 7.802], [9.89, 1.242, 5.26], [4.726, 0.668, 8.586], [5.832, 10.034, 10.949], [3.474, 1.804, 12.232], [8.622, 8.436, 7.799], [0.088, 10.349, 10.807], [7.174, 6.827, 9.325], [3.768, 1.345, 9.689], [3.052, 3.782, 15.993], [9.582, 4.357, 9.043], [0.354, 4.46, 6.811], [0.098, 8.888, 11.515], [4.675, 0.869, 5.326], [4.265, 4.461, 6.495], [9.47, 0.786, 11.563], [3.661, 10.243, 5.931], [2.662, 5.794, 9.295], [8.454, 5.859, 7.218], [1.115, 6.663, 12.373], [5.608, 1.663, 7.663], [7.908, 2.525, 12.987], [6.298, 7.531, 6.915], [1.405, 6.967, 19.535], [6.563, 1.57, 24.737], [8.865, 0.062, 18.554], [5.125, 1.569, 23.212], [6.856, 3.105, 16.973], [10.38, 5.065, 23.207], [6.237, 10.318, 22.925], [9.008, 5.064, 24.675], [3.711, 6.825, 22.732], [10.375, 1.569, 23.208], [10.416, 9.238, 14.642], [5.122, 8.571, 23.217], [3.709, 10.322, 22.729], [7.71, 10.318, 24.309], [8.969, 3.309, 22.724], [3.259, 7.107, 20.636], [7.713, 6.817, 24.31], [7.714, 3.314, 24.307], [6.034, 9.813, 18.53], [10.18, 6.597, 16.292], [3.752, 8.574, 24.689], [1.639, 10.161, 15.382], [9.714, 8.047, 18.568], [8.963, 6.819, 22.725], [5.945, 10.31, 20.51], [9.334, 10.324, 20.631], [1.311, 8.57, 24.736], [9.821, 5.511, 18.625], [2.46, 6.819, 24.314], [1.141, 4.756, 19.505], [6.246, 3.318, 22.916], [10.182, 2.98, 19.06], [10.036, 1.652, 21.184], [3.713, 3.203, 20.692], [0.996, 3.317, 22.916], [6.569, 5.065, 24.737], [8.57, 3.06, 20.619], [1.606, 5.633, 17.602], [5.104, 4.72, 20.986], [2.462, 3.317, 24.311], [0.705, 0.149, 19.367], [10.288, 5.102, 21.043], [0.989, 6.819, 22.923], [4.976, 8.575, 21.074], [0.987, 10.32, 22.923], [6.263, 5.284, 19.434], [2.458, 10.32, 24.313], [9.004, 8.569, 24.68], [7.385, 6.92, 18.929], [7.75, 8.784, 18.23], [3.753, 1.57, 24.686], [3.718, 3.316, 22.728], [3.587, 5.112, 17.41], [6.238, 6.82, 22.926], [1.316, 5.066, 24.737], [10.374, 8.57, 23.209], [5.129, 5.066, 23.213], [7.622, 1.213, 20.657], [6.34, 2.896, 15.086], [10.064, 8.472, 21.141], [8.96, 10.32, 22.723], [3.717, 0.1, 18.999], [2.514, 5.109, 20.937], [6.564, 8.568, 24.74], [5.447, 1.544, 17.323], [2.903, 3.696, 18.871], [1.311, 1.572, 24.738], [0.31, 3.661, 16.282], [9.093, 6.705, 20.444], [5.031, 1.629, 21.028], [3.757, 5.068, 24.682], [9.003, 1.564, 24.682], [8.532, 1.97, 16.81], [4.625, 0.11, 17.414], [2.385, 9.039, 20.747], [1.712, 3.352, 14.797], [6.618, 8.666, 11.219], [0.671, 7.347, 17.869], [4.279, 6.39, 19.066], [3.101, 8.847, 14.592], [2.368, 1.584, 20.86], [1.62, 1.513, 14.48], [0.651, 0.702, 16.746], [8.146, 10.408, 13.691], [9.939, 1.47, 17.863], [8.229, 7.528, 13.777], [5.442, 3.545, 12.682], [7.67, 9.104, 20.328], [9.84, 5.045, 16.883], [7.24, 3.445, 19.049], [8.742, 9.017, 14.58], [2.265, 0.08, 20.058], [8.118, 8.993, 16.153], [4.45, 7.996, 15.208], [8.245, 4.668, 16.593], [5.184, 9.132, 16.268], [7.793, 5.154, 20.799], [1.463, 8.535, 17.052], [3.291, 0.309, 16.427], [5.528, 4.572, 17.59]]}, "structure_after_r2SCAN": {"cell_angstrom": [10.5, 10.5, 30.0], "elements": "Si O O Si Si Si Si O O Si Si O Si O O O O O O Si O O Si O O O O Si O Si O Si O O O O O O Si O O O Si O Si O Si Si O Si O Si Si O O Si O O O O O O O Si O Si O O O O O O O O O Hf Hf Hf O O O Hf O Hf O Hf O Hf Hf Hf O O O Hf O O Hf Hf O O Hf Hf O O O Hf O O Hf O O Hf O O O O O Hf Hf O O Hf O O Hf O O Hf Hf O O O O O O O O O O O Hf O O O O V O Ta O V O O O O O O Ta O O O V O V V O V O O O O O O", "tags": "0001100000110101011101100110010111110111010011111000110111100100101010101212122222122221221121121121212111221112112121221122122221112112112111221111111111111111111111111111", "positions_angstrom": [[0.76, 0.581, 5.954], [4.452, 4.374, 8.12], [8.65, 3.185, 6.843], [4.008, 3.334, 12.204], [10.193, 5.098, 10.306], [4.683, 7.5, 6.653], [5.706, 1.906, 6.046], [0.191, 9.733, 6.66], [2.17, 0.05, 5.301], [8.631, 1.666, 6.254], [6.308, 7.118, 10.624], [4.736, 6.984, 10.336], [9.533, 9.768, 7.803], [4.083, 6.411, 16.044], [4.379, 6.017, 6.04], [0.976, 4.33, 11.041], [1.183, 1.844, 6.879], [1.632, 0.38, 10.98], [9.449, 5.228, 11.786], [8.159, 0.885, 12.446], [5.341, 3.475, 5.782], [5.771, 10.189, 9.336], [6.846, 3.372, 13.616], [3.704, 10.429, 7.556], [3.813, 7.754, 8.009], [4.271, 9.984, 11.43], [0.084, 6.648, 9.938], [9.352, 4.511, 7.447], [2.787, 3.875, 6.143], [0.481, 5.069, 12.46], [4.206, 8.718, 5.663], [7.134, 6.375, 13.357], [10.234, 10.033, 9.248], [3.001, 3.955, 13.302], [7.395, 4.888, 13.899], [6.773, 0.6, 11.644], [7.197, 1.58, 5.503], [6.78, 6.152, 11.8], [3.262, 4.28, 9.256], [5.851, 7.146, 14.047], [8.646, 0.603, 7.496], [3.874, 3.928, 10.699], [1.56, 3.396, 7.09], [2.054, 3.38, 8.636], [3.395, 7.181, 9.463], [0.531, 4.31, 13.849], [0.946, 7.506, 11.043], [3.214, 0.698, 11.076], [2.308, 8.047, 10.306], [7.62, 7.162, 7.802], [9.89, 1.242, 5.26], [4.726, 0.668, 8.586], [5.836, 9.986, 10.949], [3.533, 1.788, 12.192], [8.622, 8.436, 7.799], [0.123, 10.278, 10.797], [7.176, 6.805, 9.307], [3.759, 1.334, 9.678], [3.253, 3.49, 15.918], [9.582, 4.357, 9.043], [0.354, 4.46, 6.811], [0.133, 8.824, 11.519], [4.675, 0.869, 5.326], [4.265, 4.461, 6.495], [9.499, 0.7, 11.537], [3.661, 10.243, 5.931], [2.656, 5.773, 9.284], [8.454, 5.859, 7.218], [1.172, 6.57, 12.371], [5.608, 1.663, 7.663], [8.015, 2.405, 12.971], [6.298, 7.531, 6.915], [1.639, 6.673, 19.47], [6.817, 1.249, 24.668], [9.096, -0.231, 18.476], [5.379, 1.248, 23.143], [7.098, 2.837, 16.907], [10.634, 4.743, 23.138], [6.491, 9.996, 22.856], [9.262, 4.742, 24.607], [3.965, 6.503, 22.663], [10.629, 1.247, 23.14], [10.583, 9.089, 14.591], [5.376, 8.249, 23.148], [3.963, 10.001, 22.66], [7.964, 9.996, 24.24], [9.223, 2.987, 22.655], [3.5, 6.797, 20.58], [7.967, 6.495, 24.241], [7.967, 2.992, 24.238], [6.275, 9.548, 18.467], [10.441, 6.345, 16.231], [4.005, 8.253, 24.62], [1.872, 9.97, 15.31], [9.941, 7.749, 18.5], [9.217, 6.497, 22.656], [6.198, 10.002, 20.459], [9.588, 10.016, 20.568], [1.565, 8.248, 24.668], [10.05, 5.218, 18.532], [2.714, 6.497, 24.245], [1.393, 4.461, 19.427], [6.5, 2.996, 22.847], [10.406, 2.69, 18.981], [10.293, 1.343, 21.104], [3.962, 2.894, 20.63], [1.25, 2.995, 22.848], [6.822, 4.744, 24.668], [8.815, 2.756, 20.568], [1.85, 5.347, 17.539], [5.351, 4.4, 20.912], [2.716, 2.995, 24.242], [0.945, -0.162, 19.312], [10.53, 4.792, 20.962], [1.243, 6.497, 22.854], [5.228, 8.255, 20.998], [1.241, 9.998, 22.854], [6.511, 4.992, 19.372], [2.712, 9.998, 24.244], [9.257, 8.247, 24.611], [7.621, 6.629, 18.88], [7.975, 8.492, 18.17], [4.007, 1.248, 24.617], [3.972, 2.994, 22.659], [3.83, 4.808, 17.346], [6.492, 6.498, 22.857], [1.57, 4.745, 24.668], [10.628, 8.248, 23.14], [5.383, 4.745, 23.144], [7.875, 0.921, 20.594], [6.459, 2.771, 15.042], [10.305, 8.157, 21.069], [9.213, 9.998, 22.654], [3.932, -0.168, 18.893], [2.748, 4.792, 20.869], [6.817, 8.246, 24.671], [5.719, 1.271, 17.254], [3.146, 3.396, 18.798], [1.564, 1.251, 24.669], [0.539, 3.387, 16.225], [9.329, 6.396, 20.393], [5.271, 1.312, 20.95], [4.011, 4.746, 24.613], [9.257, 1.242, 24.613], [8.765, 1.696, 16.714], [4.862, -0.147, 17.359], [2.647, 8.746, 20.681], [1.894, 3.15, 14.725], [6.59, 8.6, 11.209], [0.909, 7.07, 17.809], [4.505, 6.085, 19.006], [3.288, 8.6, 14.543], [2.607, 1.28, 20.799], [1.823, 1.306, 14.401], [0.91, 0.466, 16.703], [8.261, 10.27, 13.676], [10.151, 1.192, 17.798], [8.409, 7.388, 13.669], [5.563, 3.455, 12.626], [7.917, 8.813, 20.25], [10.072, 4.787, 16.803], [7.501, 3.162, 18.967], [8.914, 8.861, 14.506], [2.508, -0.217, 19.99], [8.318, 8.76, 16.078], [4.621, 7.738, 15.175], [8.479, 4.42, 16.49], [5.358, 8.834, 16.263], [8.033, 4.845, 20.744], [1.694, 8.267, 17.001], [3.548, 0.073, 16.329], [5.774, 4.301, 17.53]]}, "run_times": ["melt and quench of 2 cells with the learned potential PET-MAD, 64 runs (172 atoms): 4,335 to 5,712 s each on 4 vCPUs (AMD EPYC).", "r²SCAN relaxation, 128 runs (172 atoms): 114 to 1,247 s each on 16 vCPUs (AMD EPYC, Intel Xeon).", "HSE06 single point, 4 runs (172 atoms): 740 to 2,369 s each on 16 vCPUs (AMD EPYC, Intel Xeon)."]}